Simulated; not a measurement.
{"material": "amorphous SiO₂/largely crystalline HfO₂ with an oxide layer of 50% Dy and 50% Ti", "family": "dipole layers between amorphous silica and largely crystalline hafnia", "design": {"dopant": "Dy", "codopant": "Ti", "share": 50}, "added_cations_1e14_per_cm2": {"Dy": 3.63, "Ti": 3.63}, "method": "Learned potentials made this structure. NEP89 quenched the two films, and PET-MAD relaxed them, and then, with every mass set to 25 u, melted the middle of the stack at 5000 K, held it at 3200 K for 4.5 ps, cooled it to 1400 K in 9 ps and then to 100 K, and relaxed it. r²SCAN in our DFT code at 500 eV (PAW, Γ point, dipole correction) then relaxed it for up to 12 steps, towards 0.12 eV/Å. Atoms tagged 0 stayed where the potentials put them, and those tagged 2 moved as one body. The undoped stacks' and crystalline oxides' values were calculated beforehand in our DFT code, with the same PAW files. A threshold shift is the vacuum step of a blank, which is the same stack with a layer of HfO₂, less this stack's. The learned potential is poor for open 4f shells, so it melted Y in place of Dy, and only the DFT relaxation tells the two apart. There Dy is trivalent, with its 4f electrons held in the core, so their levels are left out of the gap.", "check_against_measurements": "This method missed its check: for six elements, differences between mean shifts were 0.32 V off, where 0.25 was allowed and predicting no change gives 0.44. That supports a large change's direction, and not its size. The other quantities are unchecked. Measured with Dy alone, in other stacks: about −0.25 V from a 1 nm cap, of which an unknown share reached the interface (Van Elshocht et al., Journal of Vacuum Science and Technology B 27, 209, 2009). Measured with Ti alone, in other stacks: about +0.25 V for 1 nm of its oxide (Maeng et al., Applied Physics Letters 96, 082905, 2010).", "limits": "There is no silicon channel, gate metal or fixed charge, and the layer was put at the interface by hand. The potentials have no explicit long-range electrostatics. PET-MAD's energies favour large dipoles more than r²SCAN's do, so it probably exaggerates differences between layers. The slab's free faces can set its gap. The melt's height is fixed by an assumed volume for each oxide, which the added thickness mostly repeats.", "note": "This is one small glass. Its step scatters from glass to glass by 0.6 to 1.2 V, depending on the layer, so only the mean of many is a prediction. A state's shares are as our DFT code divides it among the atoms, and another division would give other shares.", "caution": "Some of these results are doubtful; see the notes after them.", "zero_of_the_shifts": "The blank only adds HfO₂ to HfO₂, which should shift nothing, yet its vacuum step lies 0.26 ± 0.05 V from that of the stack with no layer, for an unknown cause. So the zero of these shifts is unsure by about that much, and those from the blank were mostly more negative than the measured ones. This layer's mean shift is negative from the blank and positive from the stack with no layer, so the calculation doesn't show which way it moves a threshold.", "threshold_shift_of_all_cells_V": {"mean": -0.219, "standard_error": 0.068, "cells": 127, "mean_from_the_stack_with_no_layer": 0.053}, "r2SCAN": {"vacuum_step_hafnia_less_silica_eV": -1.301, "slab_gap_eV": 3.42, "highest_filled_state_shares": {"Si": 0.03, "O": 0.94, "Hf": 0.01, "Dy": 0.02, "Ti": 0.0}, "lowest_empty_state_shares": {"Si": 0.0, "O": 0.2, "Hf": 0.03, "Dy": 0.0, "Ti": 0.76}, "threshold_shift_V": -0.791, "largest_force_left_eV_per_angstrom": 0.394, "dopants": {"Dy": {"effective_coordination_number": 4.73, "oxygen_bond_angstrom": 2.231, "share_of_its_oxygens_on_Si": 0.5, "share_of_its_oxygens_on_Hf": 0.43}, "Ti": {"effective_coordination_number": 4.77, "oxygen_bond_angstrom": 1.913, "share_of_its_oxygens_on_Si": 0.25, "share_of_its_oxygens_on_Hf": 0.56}}, "Si_O_Si_bridges": 43, "oxygens_on_one_Si": 10, "O_O_bonds": 0}, "structure_from_the_learned_potentials": {"cell_angstrom": [10.5, 10.5, 29.0], "elements": "Si O Si Si Si O O O O Si O O Si O O O O O Si O O Si O O Si Si O Si O Si O O O O Si O O Si O Si O O O Si Si O Si Si Si O Si O O O Si O O O O O O O O Si O O O O O Si O O O Hf Hf Hf Hf Hf Hf O Hf O Hf O O O O O Hf Hf O O O O Hf O O O Hf O O O O O Hf O O O O Hf Hf Hf Hf O O O O O O O O Hf O Hf O O O Hf O O O O Hf O O O O Hf O Hf O O Hf O Dy Ti O O Dy O O Ti O O O O O O O Dy O O Ti Ti Dy O", "tags": "1111011000111011111000110010011000100100011110010011110001100100001101111212212111112121222112222111121212112122121122111121122111221122222212221111111111111111111111", "positions_angstrom": [[8.91, 8.696, 11.774], [8.125, 10.139, 11.676], [4.715, 5.789, 11.722], [2.183, 7.204, 9.594], [8.864, 7.868, 6.408], [1.667, 0.122, 12.575], [1.372, 5.845, 10.124], [5.533, 2.681, 6.746], [7.373, 4.471, 6.106], [2.384, 2.802, 8.961], [2.444, 8.302, 13.404], [9.516, 4.445, 10.447], [4.089, 1.89, 14.774], [10.433, 10.126, 8.636], [4.36, 9.794, 10.374], [8.736, 1.322, 9.792], [9.055, 8.098, 10.274], [3.438, 1.775, 9.762], [7.784, 7.541, 9.434], [9.747, 3.645, 5.457], [7.304, 3.575, 8.55], [9.928, 2.061, 5.837], [0.04, 0.964, 18.223], [10.404, 8.883, 12.421], [4.35, 5.27, 8.866], [6.373, 3.944, 7.256], [1.932, 8.342, 10.77], [0.784, 9.171, 7.624], [3.167, 4.187, 8.746], [2.395, 4.265, 13.312], [10.388, 3.402, 18.076], [6.188, 0.344, 5.727], [8.029, 0.079, 7.572], [1.421, 7.861, 8.31], [0.687, 4.46, 10.677], [2.064, 2.247, 7.498], [4.922, 0.519, 8.079], [7.659, 1.081, 10.992], [10.311, 8.581, 6.487], [8.949, 4.845, 6.238], [3.718, 6.763, 8.945], [1.793, 4.914, 14.674], [8.235, 7.57, 12.729], [8.504, 4.618, 9.114], [4.708, 0.721, 9.676], [1.906, 10.106, 6.941], [2.13, 1.106, 6.365], [1.395, 0.59, 14.123], [5.07, 1.144, 6.579], [5.334, 5.141, 7.597], [5.252, 8.638, 11.12], [4.337, 7.309, 11.336], [6.143, 1.133, 10.358], [7.671, 5.924, 9.608], [7.746, 10.481, 5.966], [3.649, 1.097, 5.781], [9.071, 6.394, 5.733], [5.038, 4.996, 10.325], [3.349, 8.964, 17.827], [9.815, 1.931, 7.466], [0.899, 1.515, 5.366], [5.386, 1.215, 14.121], [9.45, 4.824, 7.795], [9.256, 0.728, 8.405], [8.181, 7.773, 7.893], [7.981, 8.925, 5.527], [3.434, 5.158, 12.472], [5.99, 5.796, 12.687], [8.751, 1.072, 5.249], [1.576, 8.973, 12.244], [6.45, 8.23, 10.025], [1.096, 3.134, 9.838], [8.723, 0.964, 20.085], [7.024, 9.112, 23.321], [5.308, 2.129, 18.115], [8.774, 6.528, 22.222], [5.272, 1.276, 22.22], [3.459, 10.255, 19.617], [5.272, 6.526, 22.224], [3.383, 1.32, 18.297], [8.737, 2.145, 18.419], [8.787, 6.24, 19.998], [5.088, 7.778, 17.981], [5.396, 6.239, 20.004], [1.771, 10.407, 23.691], [8.741, 8.971, 19.829], [0.027, 5.12, 21.743], [8.936, 2.16, 16.265], [0.023, 9.115, 23.322], [1.772, 6.526, 22.227], [0.02, 10.369, 21.738], [1.704, 1.028, 20.119], [7.423, 5.937, 17.786], [3.521, 10.364, 21.736], [0.023, 3.863, 23.324], [7.024, 2.389, 21.932], [1.77, 2.713, 23.748], [5.287, 1.027, 20.038], [7.865, 4.556, 16.134], [7.507, 6.061, 14.925], [9.292, 7.786, 16.226], [8.774, 7.964, 23.749], [1.744, 6.232, 20.076], [5.272, 10.405, 23.693], [6.968, 10.024, 19.608], [0.024, 7.645, 21.932], [5.129, 9.026, 19.638], [7.804, 2.17, 12.16], [8.771, 10.406, 23.697], [3.578, 5.061, 19.665], [8.774, 1.277, 22.222], [3.523, 9.112, 23.32], [10.497, 4.845, 19.561], [1.773, 7.966, 23.751], [5.057, 8.046, 15.956], [7.083, 3.437, 17.794], [7.025, 10.362, 21.736], [3.522, 7.639, 21.935], [1.847, 8.992, 19.912], [5.093, 3.769, 19.289], [1.761, 7.332, 16.31], [1.741, 7.548, 18.408], [0.022, 2.397, 21.929], [8.826, 7.562, 18.277], [0.101, 6.137, 18.033], [7.024, 7.639, 21.933], [8.77, 5.155, 23.694], [7.029, 4.906, 19.496], [7.012, 8.535, 18.073], [1.722, 2.516, 16.65], [5.273, 2.713, 23.746], [3.519, 5.112, 21.74], [0.027, 10.065, 19.679], [2.9, 0.658, 14.886], [7.02, 5.113, 21.738], [3.522, 2.39, 21.933], [5.271, 5.154, 23.696], [3.522, 3.861, 23.324], [8.774, 2.714, 23.75], [1.77, 1.278, 22.218], [0.08, 8.689, 18.194], [5.273, 7.964, 23.747], [7.023, 3.861, 23.322], [1.773, 5.156, 23.703], [3.038, 8.833, 15.388], [1.588, 2.162, 18.443], [3.564, 6.344, 18.148], [0.474, 1.912, 14.328], [6.588, 8.005, 14.244], [3.242, 2.951, 13.82], [1.971, 3.749, 19.425], [9.729, 8.649, 14.746], [8.206, 9.648, 14.555], [0.71, 9.847, 14.983], [6.973, 0.889, 18.076], [8.675, 3.704, 19.817], [7.446, 3.55, 14.491], [10.47, 6.919, 14.15], [4.622, 2.42, 16.234], [7.498, 1.375, 14.168], [5.728, 9.03, 12.589], [9.861, 4.615, 15.733], [0.103, 2.857, 15.915], [0.634, 6.099, 15.509], [7.912, 5.112, 12.985], [1.091, 4.169, 12.242]]}, "structure_after_r2SCAN": {"cell_angstrom": [10.5, 10.5, 29.0], "elements": "Si O Si Si Si O O O O Si O O Si O O O O O Si O O Si O O Si Si O Si O Si O O O O Si O O Si O Si O O O Si Si O Si Si Si O Si O O O Si O O O O O O O O Si O O O O O Si O O O Hf Hf Hf Hf Hf Hf O Hf O Hf O O O O O Hf Hf O O O O Hf O O O Hf O O O O O Hf O O O O Hf Hf Hf Hf O O O O O O O O Hf O Hf O O O Hf O O O O Hf O O O O Hf O Hf O O Hf O Dy Ti O O Dy O O Ti O O O O O O O Dy O O Ti Ti Dy O", "tags": "1111011000111011111000110010011000100100011110010011110001100100001101111212212111112121222112222111121212112122121122111121122111221122222212221111111111111111111111", "positions_angstrom": [[8.958, 8.918, 11.704], [8.126, 10.359, 11.751], [4.657, 5.833, 11.726], [2.194, 7.192, 9.556], [8.864, 7.868, 6.408], [1.837, 0.196, 12.343], [1.355, 5.853, 10.088], [5.533, 2.681, 6.746], [7.373, 4.471, 6.106], [2.384, 2.802, 8.961], [2.532, 8.348, 13.177], [9.5, 4.436, 10.441], [4.163, 1.783, 14.508], [10.433, 10.126, 8.636], [4.382, 9.833, 10.406], [8.742, 1.368, 9.768], [8.925, 8.262, 10.242], [3.426, 1.784, 9.766], [7.729, 7.561, 9.412], [9.747, 3.645, 5.457], [7.304, 3.575, 8.55], [9.928, 2.061, 5.837], [0.119, 0.803, 17.779], [10.491, 9.112, 12.202], [4.35, 5.27, 8.866], [6.373, 3.944, 7.256], [1.976, 8.397, 10.625], [0.784, 9.171, 7.624], [3.167, 4.187, 8.746], [2.4, 4.177, 13.256], [10.495, 3.254, 17.627], [6.188, 0.344, 5.727], [8.029, 0.079, 7.572], [1.421, 7.861, 8.31], [0.686, 4.458, 10.624], [2.064, 2.247, 7.498], [4.922, 0.519, 8.079], [7.632, 1.226, 10.931], [10.311, 8.581, 6.487], [8.949, 4.845, 6.238], [3.718, 6.763, 8.945], [1.637, 4.58, 14.631], [8.503, 7.849, 12.809], [8.506, 4.625, 9.103], [4.693, 0.741, 9.672], [1.906, 10.106, 6.941], [2.13, 1.106, 6.365], [1.481, 0.561, 13.903], [5.07, 1.144, 6.579], [5.334, 5.141, 7.597], [5.236, 8.615, 11.089], [4.257, 7.331, 11.3], [6.127, 1.218, 10.32], [7.692, 5.939, 9.622], [7.746, 10.481, 5.966], [3.649, 1.097, 5.781], [9.071, 6.394, 5.733], [4.99, 4.991, 10.348], [3.438, 8.755, 17.51], [9.815, 1.931, 7.466], [0.899, 1.515, 5.366], [5.444, 1.062, 13.873], [9.45, 4.824, 7.795], [9.256, 0.728, 8.405], [8.181, 7.773, 7.893], [7.981, 8.925, 5.527], [3.445, 5.212, 12.591], [6.016, 5.905, 12.568], [8.751, 1.072, 5.249], [1.67, 9.07, 12.06], [6.35, 8.19, 9.928], [1.049, 3.14, 9.756], [8.792, 0.79, 19.638], [7.088, 8.923, 22.892], [5.384, 1.961, 17.772], [8.838, 6.339, 21.793], [5.336, 1.088, 21.79], [3.533, 10.049, 19.202], [5.336, 6.337, 21.794], [3.458, 1.113, 17.893], [8.828, 1.988, 17.957], [8.836, 6.062, 19.576], [5.212, 7.52, 17.692], [5.45, 6.076, 19.577], [1.835, 10.218, 23.261], [8.813, 8.789, 19.433], [0.091, 4.931, 21.313], [8.989, 2.198, 15.835], [0.087, 8.926, 22.892], [1.836, 6.338, 21.797], [0.084, 10.18, 21.308], [1.767, 0.844, 19.695], [7.355, 5.803, 17.409], [3.585, 10.175, 21.306], [0.087, 3.674, 22.894], [7.088, 2.2, 21.502], [1.834, 2.524, 23.318], [5.372, 0.836, 19.62], [7.853, 4.38, 15.826], [7.62, 5.823, 14.536], [9.435, 7.464, 15.798], [8.838, 7.775, 23.32], [1.805, 6.044, 19.669], [5.336, 10.216, 23.263], [7.06, 9.864, 19.167], [0.088, 7.456, 21.502], [5.24, 8.839, 19.265], [7.776, 2.384, 12.037], [8.835, 10.217, 23.267], [3.618, 4.86, 19.248], [8.838, 1.088, 21.792], [3.587, 8.924, 22.891], [10.582, 4.663, 19.146], [1.837, 7.778, 23.321], [5.113, 7.827, 15.682], [7.122, 3.266, 17.509], [7.089, 10.174, 21.307], [3.586, 7.45, 21.505], [1.895, 8.816, 19.523], [5.143, 3.583, 18.96], [1.829, 7.224, 15.958], [1.821, 7.378, 18.023], [0.086, 2.208, 21.499], [8.894, 7.393, 17.899], [0.158, 5.972, 17.64], [7.088, 7.45, 21.503], [8.834, 4.966, 23.264], [7.087, 4.708, 19.117], [7.112, 8.388, 17.642], [1.856, 2.384, 16.264], [5.337, 2.524, 23.316], [3.583, 4.923, 21.311], [0.092, 9.904, 19.249], [2.975, 0.572, 14.676], [7.084, 4.924, 21.308], [3.586, 2.201, 21.503], [5.335, 4.965, 23.266], [3.586, 3.672, 22.894], [8.838, 2.525, 23.32], [1.834, 1.09, 21.789], [0.134, 8.518, 17.785], [5.337, 7.775, 23.317], [7.087, 3.672, 22.892], [1.837, 4.967, 23.273], [3.163, 8.742, 15.144], [1.664, 1.976, 18.022], [3.619, 6.135, 17.742], [0.552, 1.881, 14.018], [6.694, 7.772, 14.116], [3.329, 2.861, 13.568], [2.029, 3.564, 19.022], [9.764, 8.595, 14.377], [8.261, 9.605, 14.601], [0.743, 9.813, 14.695], [7.054, 0.727, 17.619], [8.791, 3.533, 19.385], [7.086, 3.348, 14.346], [10.73, 6.924, 13.754], [4.7, 2.365, 15.936], [7.554, 1.212, 14.044], [5.844, 8.93, 12.515], [9.786, 4.586, 15.361], [0.297, 2.96, 15.531], [0.487, 6.149, 15.246], [7.676, 4.593, 12.694], [1.164, 4.121, 12.132]]}, "notes_on_the_results": {"known_limit": "Where our DFT code holds a lanthanide's 4f shell in the core, it uses pslibrary's PAW files with an added f projector. That projector was set by agreement with VASP, so a repeat in VASP isn't wholly independent. "}, "run_times": ["melt and quench of 2 cells with the learned potential PET-MAD, 64 runs (166 atoms): 2,446 to 5,198 s each on 4 vCPUs (AMD EPYC, Intel Xeon).", "r²SCAN relaxation in our DFT code, 127 runs (166 atoms): 114 to 1,018 s each on 16 vCPUs (AMD EPYC, Intel Xeon).", "HSE06 single point in our DFT code, 4 runs (166 atoms): 541 to 1,932 s each on 16 vCPUs (AMD EPYC, Intel Xeon)."]}